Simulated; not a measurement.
{"formula": "Fe5Co3", "space_group": "C2/m", "property": "Bader charges", "method": {"name": "r²SCAN, with Bader's analysis of the density", "program": "our DFT code", "known_error": "In our tests on over 100 crystals, our DFT code's and VASP's mean charges of an element differed by 0.01 e in the median, and by about 0.3 e at most, in perchlorates, where our DFT code's match a calculation with all the electrons."}, "notes": ["Sites are numbered by element in the order of the structure's list, and are given only where an element's atoms differ by 0.05 e or more.", "A Bader charge is not an oxidation state: in a salt it's usually smaller, and in an alloy it also counts how the atoms share the space.", "Our own script averages the atoms' charges, and gives any maximum of the density on a bond between two like atoms of a non-metal or metalloid to those atoms.", "Electrons between the atoms, as in an electride, count as an atom's unless the density has a maximum there.", "The remaining notes are on the crystal's structure and ground state.", "r²SCAN puts the magnetic metals Cr, Fe and Co too low in energy beside many of their compounds, so one that has been made can seem unstable, most of all where that element is among its competing phases.", "r²SCAN can give a metal moments that are too large, or that the real one lacks, and can choose the wrong order."], "caution": "The crystal's structure or ground state is in some doubt; see the notes after the results.", "values": {"mean_charges_e": {"Fe": 0.13, "Co": -0.21}, "charges_of_unlike_sites_e": {"Co1": -0.25, "Co2": -0.19}, "mean_basin_volumes_Å3": {"Fe": 11.3, "Co": 11.8}}, "structure": {"cell": {"a": 9.038, "b": 2.83, "c": 8.047, "beta": 116.97}, "sites": [["Fe", "2a", 0, 0, 0], ["Fe", "4i", 0.2522, 0, 0.3729], ["Fe", "4i", 0.497, 0, 0.2514], ["Co", "2c", 0, 0, 0.5], ["Co", "4i", 0.2509, 0, 0.8763]], "relaxed_in": "r²SCAN", "starting_structure": "a calculated one from the Alexandria database"}, "ground_state": {"method": "r²SCAN", "program": "our DFT code", "energy_above_hull_meV_per_atom": 27, "magnetic_order": "ferromagnetic"}, "notes_on_the_results": {"notes": ["The remaining notes are on the crystal's structure and ground state.", "Another structure of this formula, one from the Materials Project in space group Im-3m, lies 27 meV per atom below the crystal."]}, "run_times": {"this_property": ["Our DFT code, r²SCAN single point with Bader charges (8 atoms, 972 k-points, spin-polarised): 88 s on 16 vCPUs (Intel Xeon)."]}}